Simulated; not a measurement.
{"formula": "LiFeGe2O6", "space_group": "C2/c", "property": "infrared spectrum", "method": {"name": "r²SCAN+U (U = 2.5 eV on Fe), from the harmonic vibrations at Γ and the Born charges, with those charges from Berry phases, and with the electronic permittivity in HSE06", "program": "dft", "known_error": "In our tests of r²SCAN on 200 measured infrared and Raman lines of 41 crystals, half of the frequencies were within 1.6% and nine in ten within 7%, soft ones worst, but no intensity was compared with a measurement; none of those tests was on a magnet."}, "notes": ["In our tests HSE06's electronic permittivity was 5% below the measured one in MnO, and 7 to 25% below PBEsol+U's in four oxides.", "By symmetry, the optical modes are 14Ag + 16Bg, seen in Raman spectra alone; and 13Au + 14Bu, seen in infrared spectra alone.", "Only a few kinds of bond are examined in naming a mode's motion, so it may also stretch others.", "The lines are at their harmonic, transverse frequencies. Stability away from Γ wasn't calculated. Intensities are areas, averaged over directions and for a mole of the formula as it's written. A relative one has the largest as 100, and is null where symmetry forbids the line. Brackets give the direction of the field that is absorbed. Only the main shares of the kinetic energy are given.", "The remaining notes are on the crystal's structure and ground state.", "In our tests on oxides, the gap in r²SCAN with a U missed measured ones by 0.5 eV on average, and was about as often too wide as too narrow.", "r²SCAN+U can choose the wrong magnetic order, or give one to a crystal that really has none."], "caution": "The crystal's structure or ground state is in some doubt; see the notes after the results.", "structure": {"cell": {"a": 9.68, "b": 8.848, "c": 5.223, "beta": 102.96}, "sites": [["Li", "4e", 0, 0.2361, 0.25], ["Fe", "4e", 0, 0.6019, 0.25], ["Ge", "8f", 0.2009, 0.0921, 0.7812], ["O", "8f", 0.1124, 0.4183, 0.1263], ["O", "8f", 0.1226, 0.2534, 0.63], ["O", "8f", 0.1402, 0.0639, 0.0735]], "relaxed_in": "r²SCAN+U (U = 2.5 eV on Fe)", "starting_structure": "a calculated one from the Materials Project"}, "values": {"infrared_active_lines": 27, "strongest_line_cm-1": 689, "its_intensity_km_per_mol": 1280, "total_intensity_km_per_mol": 7153, "highest_polar_longitudinal_frequency_cm-1": 909, "lines": [{"frequency_cm-1": 86, "symmetry": "Ag", "relative_intensity": null, "raman_active": true, "kinetic_energy": "Ge 73%, O 26%"}, {"frequency_cm-1": 109, "symmetry": "Bg", "relative_intensity": null, "raman_active": true, "kinetic_energy": "Ge 65%, O 22%"}, {"frequency_cm-1": 142, "symmetry": "Bu (⊥ b)", "relative_intensity": 0, "raman_active": false, "kinetic_energy": "Fe 46%, Ge 29%, O 22%"}, {"frequency_cm-1": 158, "symmetry": "Bg", "relative_intensity": null, "raman_active": true, "kinetic_energy": "Fe 43%, Ge 37%, O 19%"}, {"frequency_cm-1": 160, "symmetry": "Ag", "relative_intensity": null, "raman_active": true, "kinetic_energy": "Ge 56%, Fe 24%, O 20%"}, {"frequency_cm-1": 170, "symmetry": "Au (∥ b)", "relative_intensity": 4, "raman_active": false, "kinetic_energy": "Ge 45%, O 29%, Fe 26%"}, {"frequency_cm-1": 174, "symmetry": "Ag", "relative_intensity": null, "raman_active": true, "kinetic_energy": "Ge 39%, O 37%, Fe 21%"}, {"frequency_cm-1": 184, "symmetry": "Bu (⊥ b)", "relative_intensity": 4, "raman_active": false, "kinetic_energy": "Ge 39%, Fe 27%, O 18%"}, {"frequency_cm-1": 198, "symmetry": "Bg", "relative_intensity": null, "raman_active": true, "kinetic_energy": "Li 50%, O 22%, Ge 18%"}, {"frequency_cm-1": 211, "symmetry": "Bg", "relative_intensity": null, "raman_active": true, "kinetic_energy": "Fe 54%, Ge 23%"}, {"frequency_cm-1": 220, "symmetry": "Bg", "relative_intensity": null, "raman_active": true, "kinetic_energy": "O 81%"}, {"frequency_cm-1": 223, "symmetry": "Bu (⊥ b)", "relative_intensity": 1, "raman_active": false, "kinetic_energy": "O 76%"}, {"frequency_cm-1": 229, "symmetry": "Ag", "relative_intensity": null, "raman_active": true, "kinetic_energy": "O 80%"}, {"frequency_cm-1": 233, "symmetry": "Au (∥ b)", "relative_intensity": 1, "raman_active": false, "kinetic_energy": "O 76%, Ge 15%"}, {"frequency_cm-1": 240, "symmetry": "Bu (⊥ b)", "relative_intensity": 14, "raman_active": false, "kinetic_energy": "Li 62%, O 31%"}, {"frequency_cm-1": 247, "symmetry": "Au (∥ b)", "relative_intensity": 16, "raman_active": false, "kinetic_energy": "Li 38%, Ge 33%, O 18%"}, {"frequency_cm-1": 256, "symmetry": "Au (∥ b)", "relative_intensity": 0, "raman_active": false, "kinetic_energy": "O 57%, Ge 40%"}, {"frequency_cm-1": 259, "symmetry": "Bu (⊥ b)", "relative_intensity": 34, "raman_active": false, "kinetic_energy": "O 76%, Ge 18%"}, {"frequency_cm-1": 264, "symmetry": "Bg", "relative_intensity": null, "raman_active": true, "kinetic_energy": "Ge 39%, O 38%, Li 16%"}, {"frequency_cm-1": 273, "symmetry": "Ag", "relative_intensity": null, "raman_active": true, "kinetic_energy": "Li 75%, O 23%"}, {"frequency_cm-1": 283, "symmetry": "Ag", "relative_intensity": null, "raman_active": true, "kinetic_energy": "Ge 36%, Fe 31%, O 28%"}, {"frequency_cm-1": 284, "symmetry": "Bg", "relative_intensity": null, "raman_active": true, "kinetic_energy": "O 46%, Ge 20%, Li 18%"}, {"frequency_cm-1": 302, "symmetry": "Au (∥ b)", "relative_intensity": 14, "raman_active": false, "kinetic_energy": "Li 46%, O 25%, Ge 19%"}, {"frequency_cm-1": 303, "symmetry": "Bg", "relative_intensity": null, "raman_active": true, "kinetic_energy": "O 86%"}, {"frequency_cm-1": 322, "symmetry": "Bu (⊥ b)", "relative_intensity": 11, "raman_active": false, "kinetic_energy": "O 49%, Fe 31%"}, {"frequency_cm-1": 329, "symmetry": "Au (∥ b)", "relative_intensity": 7, "raman_active": false, "kinetic_energy": "O 72%, Ge 16%"}, {"frequency_cm-1": 343, "symmetry": "Ag", "relative_intensity": null, "raman_active": true, "kinetic_energy": "O 91%"}, {"frequency_cm-1": 348, "symmetry": "Bu (⊥ b)", "relative_intensity": 14, "raman_active": false, "kinetic_energy": "O 61%, Li 33%"}, {"frequency_cm-1": 351, "symmetry": "Au (∥ b)", "relative_intensity": 47, "raman_active": false, "kinetic_energy": "O 75%"}, {"frequency_cm-1": 362, "symmetry": "Bg", "relative_intensity": null, "raman_active": true, "kinetic_energy": "Li 73%, O 22%"}, {"frequency_cm-1": 363, "symmetry": "Bu (⊥ b)", "relative_intensity": 45, "raman_active": false, "kinetic_energy": "Li 51%, O 46%"}, {"frequency_cm-1": 372, "symmetry": "Ag", "relative_intensity": null, "raman_active": true, "kinetic_energy": "O 86%"}, {"frequency_cm-1": 381, "symmetry": "Bu (⊥ b)", "relative_intensity": 44, "raman_active": false, "kinetic_energy": "O 71%, Fe 17%"}, {"frequency_cm-1": 384, "symmetry": "Bg", "relative_intensity": null, "raman_active": true, "kinetic_energy": "O 63%, Fe 21%"}, {"frequency_cm-1": 399, "symmetry": "Ag", "relative_intensity": null, "raman_active": true, "kinetic_energy": "O 84%"}, {"frequency_cm-1": 424, "symmetry": "Au (∥ b)", "relative_intensity": 5, "raman_active": false, "kinetic_energy": "O 72%, Ge 20%"}, {"frequency_cm-1": 437, "symmetry": "Bu (⊥ b)", "relative_intensity": 10, "raman_active": false, "kinetic_energy": "O 52%, Fe 24%"}, {"frequency_cm-1": 457, "symmetry": "Bg", "relative_intensity": null, "raman_active": true, "kinetic_energy": "O 80%"}, {"frequency_cm-1": 466, "symmetry": "Ag", "relative_intensity": null, "raman_active": true, "kinetic_energy": "O 82%"}, {"frequency_cm-1": 487, "symmetry": "Bg", "relative_intensity": null, "raman_active": true, "kinetic_energy": "O 68%, Ge 16%"}, {"frequency_cm-1": 503, "symmetry": "Au (∥ b)", "relative_intensity": 9, "raman_active": false, "kinetic_energy": "O 95%"}, {"frequency_cm-1": 541, "symmetry": "Bu (⊥ b)", "relative_intensity": 27, "raman_active": false, "kinetic_energy": "O 72%, Ge 24%", "motion": "stretches Ge–O"}, {"frequency_cm-1": 560, "symmetry": "Ag", "relative_intensity": null, "raman_active": true, "kinetic_energy": "O 78%, Ge 19%"}, {"frequency_cm-1": 583, "symmetry": "Au (∥ b)", "relative_intensity": 5, "raman_active": false, "kinetic_energy": "O 77%, Ge 22%", "motion": "stretches Ge–O"}, {"frequency_cm-1": 591, "symmetry": "Bg", "relative_intensity": null, "raman_active": true, "kinetic_energy": "O 68%, Ge 30%", "motion": "stretches Ge–O"}, {"frequency_cm-1": 689, "symmetry": "Bu (⊥ b)", "relative_intensity": 100, "raman_active": false, "kinetic_energy": "O 85%", "motion": "stretches Ge–O"}, {"frequency_cm-1": 695, "symmetry": "Au (∥ b)", "relative_intensity": 5, "raman_active": false, "kinetic_energy": "O 89%", "motion": "stretches Ge–O"}, {"frequency_cm-1": 707, "symmetry": "Bg", "relative_intensity": null, "raman_active": true, "kinetic_energy": "O 91%", "motion": "stretches Ge–O"}, {"frequency_cm-1": 748, "symmetry": "Ag", "relative_intensity": null, "raman_active": true, "kinetic_energy": "O 84%, Ge 16%", "motion": "stretches Ge–O"}, {"frequency_cm-1": 764, "symmetry": "Ag", "relative_intensity": null, "raman_active": true, "kinetic_energy": "O 89%", "motion": "stretches Ge–O"}, {"frequency_cm-1": 764, "symmetry": "Bu (⊥ b)", "relative_intensity": 55, "raman_active": false, "kinetic_energy": "O 89%", "motion": "stretches Ge–O"}, {"frequency_cm-1": 782, "symmetry": "Bg", "relative_intensity": null, "raman_active": true, "kinetic_energy": "O 84%, Ge 16%", "motion": "stretches Ge–O"}, {"frequency_cm-1": 811, "symmetry": "Au (∥ b)", "relative_intensity": 76, "raman_active": false, "kinetic_energy": "O 85%", "motion": "stretches Ge–O"}, {"frequency_cm-1": 817, "symmetry": "Bu (⊥ b)", "relative_intensity": 10, "raman_active": false, "kinetic_energy": "O 90%", "motion": "stretches Ge–O"}, {"frequency_cm-1": 843, "symmetry": "Au (∥ b)", "relative_intensity": 0, "raman_active": false, "kinetic_energy": "O 98%", "motion": "stretches Ge–O"}, {"frequency_cm-1": 846, "symmetry": "Ag", "relative_intensity": null, "raman_active": true, "kinetic_energy": "O 92%", "motion": "stretches Ge–O"}, {"frequency_cm-1": 846, "symmetry": "Bg", "relative_intensity": null, "raman_active": true, "kinetic_energy": "O 97%", "motion": "stretches Ge–O"}]}, "ground_state": {"method": "r²SCAN+U", "program": "dft", "energy_above_hull_meV_per_atom": 13, "magnetic_order": "antiferromagnetic"}, "notes_on_the_results": {"notes": ["The Born charges, as means over directions and each element's atoms, are 1.16 for Li, 3.68 for Fe, 3.51 for Ge and −1.98 for O. A line's dipole needn't follow from the mean Born charges, since their principal values run from −3.16 to −1.25 for O.", "The remaining notes are on the crystal's structure and ground state.", "Another structure of this formula, a measured one (COD 9013617) in space group P2_1/c, lies 5 meV per atom below the crystal."]}, "run_times": {"this_property": ["r²SCAN+U finite-difference Γ-point phonons with their ground state (20 atoms, 75 k-points, spin-polarised): 11 min on 16 vCPUs (AMD EPYC).", "r²SCAN+U single point with Berry-phase polarisation, 31 runs (20 atoms, 150 k-points, spin-polarised): 19 to 35 s each on 16 vCPUs, summing to 16 min.", "HSE06 single point (20 atoms, 24 k-points, spin-polarised): 39 s on 16 vCPUs (AMD EPYC).", "HSE06 DFPT permittivity and Born charges with their ground state (20 atoms, 24 k-points, further k-points of its own for the field's response, spin-polarised): 5.0 min on 32 vCPUs (AMD EPYC).", "Together these used 9.8 vCPU-hours."]}}